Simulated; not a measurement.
{"formula": "Ca2W3O8", "space_group": "Cm", "property": "spin–orbit splittings at the band edges", "method": {"name": "r²SCAN with spin–orbit coupling", "program": "dft", "known_error": "In our tests on 11 semiconductors with no atom heavier than tellurium, r²SCAN's split-off energies were typically 5% under the measured ones (in Carrier and Wei, arXiv:cond-mat/0403409), while its gaps are usually too narrow, and its spin splittings have had only one test against measurement (Sakano et al., arXiv:1205.3005)."}, "notes": ["The bands, and so the gap, were made self-consistent with spin–orbit coupling, with no atom moved.", "Coordinates of k are in the reciprocal axes of the conventional cell.", "The remaining notes are on the crystal's structure and ground state.", "In our tests on oxides, the gap in r²SCAN with a U missed measured ones by 0.5 eV on average, and was about as often too wide as too narrow.", "A U works against bonds between atoms of Mo or W, and favours moments in their place: in our tests with r²SCAN, it removed the pairs of MoO₂'s measured structure, and took the real La₂Mo₂O₇ from 9 to 67 meV per atom above the hull. This crystal has such bonds, so its energy above the hull is probably too high."], "caution": "The crystal's structure or ground state is in some doubt; see the notes after the results.", "structure": {"cell": {"a": 11.528, "b": 5.834, "c": 5.065, "beta": 105.64}, "sites": [["Ca", "2a", 0, 0, 0], ["Ca", "2a", 0.4416, 0, 0.3269], ["W", "2a", 0.714, 0, 0.0996], ["W", "4b", 0.2142, 0.2694, 0.6687], ["O", "2a", 0.1162, 0, 0.7185], ["O", "2a", 0.3082, 0, 0.5777], ["O", "2a", 0.5797, 0, 0.7378], ["O", "2a", 0.8195, 0, 0.5308], ["O", "4b", 0.117, 0.2771, 0.2647], ["O", "4b", 0.3333, 0.2698, 0.0352]], "relaxed_in": "r²SCAN+U (U = 3 eV on W)", "starting_structure": "a calculated one from the Open Quantum Materials Database"}, "values": {"r²SCAN_gap_without_the_coupling_eV": 1.19, "r²SCAN_gap_with_the_coupling_eV": 1.17, "valence_top_at": "near k = (0.79, 0, 0.13)", "conduction_bottom_at": "near k = (0.1, 0.48, 0.29)", "valence_spin_splitting_meV": 16, "conduction_spin_splitting_meV": 43}, "ground_state": {"method": "r²SCAN+U", "program": "dft", "energy_above_hull_meV_per_atom": 170, "magnetic_order": "none"}, "notes_on_the_results": {"notes": ["Without the coupling, neither edge is a threefold level that lies clear of the other bands, so no split-off energy is given.", "Spins at the valence edge: the band's two branches lie 16 meV apart. The edge lies 0.172 Å⁻¹ from the zone-boundary point k = (1, 0, 0), where time reversal makes them meet, and 14 meV higher than the band there. The mean of the two branches is higher at the edge too, and without the coupling the edge already lies 0.23 Å⁻¹ from that point. So it has been moved by something besides the splitting, and no linear coefficient describes it. Close to that point the band's branches part by 2αk, with α of 0.08 eV Å across [3 0 1] and next to nothing along it, which doesn't count as the edge's.", "Spins at the conduction edge: the band's two branches lie 43 meV apart. The edge is a valley away from the k-points at which time reversal makes them meet, so it has no linear coefficient. Of such points the band comes nearest to the edge at the zone-boundary point k = (0.5, 0.5, −0.5), 36 meV higher, near which its branches part by 2αk, with α of 0.15 eV Å roughly along [2 3 1], 0.05 roughly along [1 −2 2], and next to nothing at right angles to both.", "The remaining notes are on the crystal's structure and ground state.", "The lowest calculated mixture of competing phases rests on the fitted energy of W, with which that metal's compounds are usually off by 0.1 eV for each of its atoms, and seldom by over 0.3. Alloys and other metal-rich compounds of W are left out in r²SCAN+U, and one of them might lower the mixture."]}, "run_times": {"this_property": ["r²SCAN single point, 2 runs (13 atoms): 11 s (60 k-points) and 22 s (256 k-points) on 4 vCPUs (AMD EPYC).", "r²SCAN single point with band energies (13 atoms, 60 k-points, bands at 118 k-points): 13 s on 16 vCPUs (AMD EPYC).", "r²SCAN single point with band energies (13 atoms, 60 k-points, bands at 84 k-points): 24 s on 4 vCPUs (AMD EPYC).", "r²SCAN+SOC single point with band energies (13 atoms, 60 k-points, with a search for the band edges over many further k-points): 41 s on 16 vCPUs (AMD EPYC).", "Together these used 18 vCPU-minutes."]}}